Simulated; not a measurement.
{"material": "amorphous Si₇₃Y₂₇ oxynitride with 48% N", "family": "silicate glasses and oxynitrides", "design": {"base": "Si", "second": "Y", "second_percent": 27, "third": null, "third_percent": 0, "fourth": null, "fourth_percent": 0, "nitrogen": 48}, "nominal_atomic_percent": {"N": 28.83, "O": 31.23, "Si": 29.15, "Y": 10.78}, "method": "One cell of this glass, which learned potentials quenched from the melt and DFT then relaxed. One cell's values scatter about the glass's. Springs kept the hot anions from pairing. So fast a quench leaves more disorder than a real glass has, and the composition may really crystallise or unmix. VASP then calculated the cells in r²SCAN+rVV10 at one k-point, without spin. A cell counts as relaxed if no force is over 0.15 eV/Å. A learned potential proposes how the ions follow a strain or a field, and directions in which it slides are pinned. That can leave one cell's modulus a fifth too high. The moduli are Voigt's averages, an upper bound. Neighbours are counted within 1.32 times the cation's usual distance to its three nearest anions, and their means are over the cations. The mean bond length averages each kind of bond's median. The formation energy is from the elements' crystals and molecules, whose runs had their own cutoff and k-meshes, with no correction. The electrons' responses are plain r²SCAN's. The spectrum is of independent electrons on a finer mesh, with the empty bands raised by HSE06's shift. Tauc's line is fitted where α is 30,000 to 200,000 per cm, and no gap is given where it ends well below the cells' lowest transitions. The index is at 633 nm, from ε∞ in a finite field, with that spectrum's dispersion.", "check_against_measurements": {"summary": "Against measurements on dense films and bulk glasses of oxides and oxynitrides, this method's mean error, and its root-mean-square error in a change, were: density 1% low and 5% (45 cases); Young's modulus 18% low and 21% (29 cases); index 1% high and 3% (34 cases); dielectric constant κ 3% low and 37% (76 cases); Tauc gap 13% low and 23% (31 cases, and 1 with no value). Over amorphous materials of all sorts, they were 1% high and 2% for 50 bond lengths, and 1% high and 13% for 53 coordination numbers. No formation energy or thermal conductivity was compared.", "properties": {"density": {"bar": "met", "least_change_taken_as_resolved": "12%"}, "Young's modulus": {"bar": "missed, with an error in a change of 21% (23% among films), against a bar of 11% and 64% for predicting no change", "least_change_taken_as_resolved": "26%"}, "refractive index": {"bar": "missed, with an error in a change of 4.1% among films, against a bar of 3.5% and 19% for predicting no change", "least_change_taken_as_resolved": "7%"}, "dielectric constant κ": {"bar": "missed, with an error in a change of 37% (45% among films), against a bar of 15% and 90% for predicting no change", "least_change_taken_as_resolved": "57%"}, "Tauc gap": {"bar": "missed, with an error in a change of 23%, against a bar of 9% and 39% for predicting no change", "least_change_taken_as_resolved": "26%"}, "mean bond length": {"bar": "missed, with an error in a change of 2.7% among films, against a bar of 2% and 22% for predicting no change", "least_change_taken_as_resolved": "4%"}, "mean coordination number": {"bar": "missed, with an error in a change of 13% (15% among films), against a bar of 10% and 69% for predicting no change", "least_change_taken_as_resolved": "17%"}}}, "atoms_in_the_cell": {"N": 29, "O": 31, "Si": 29, "Y": 11}, "density_g_per_cm3": 3.665, "youngs_modulus_gpa": 149.986, "mean_coordination": 4.675, "mean_bond_length_angstrom": 1.946, "formation_energy_ev_per_atom": -2.27, "static_dielectric_constant": 11.13, "refractive_index": 1.928, "tauc_gap_ev": 4.74, "bulk_modulus_gpa": 102.807, "shear_modulus_gpa": 59.667, "electronic_dielectric_constant": 3.616, "hse06_gap_between_levels_at_gamma_ev": 4.442, "failures": [], "structure_from_the_learned_potential": {"cubic_cell_side_angstrom": 10.698, "positions_angstrom": {"N": [[10.183, 3.899, 9.119], [8.726, 8.223, 0.311], [10.295, 10.32, 9.659], [6.608, 9.617, 1.731], [1.35, 4.596, 7.197], [3.132, 5.575, 3.901], [5.934, 7.482, 0.213], [7.678, 10.525, 4.374], [1.463, 7.386, 7.972], [7.719, 4.578, 8.267], [0.795, 6.707, 5.269], [5.372, 1.431, 4.73], [8.046, 1.125, 1.881], [1.343, 4.307, 2.07], [7.856, 2.117, 9.483], [9.121, 8.534, 5.807], [6.734, 3.313, 2.669], [5.356, 3.321, 8.002], [4.061, 0.32, 2.414], [8.775, 3.802, 0.888], [9.744, 6.133, 7.248], [1.712, 9.197, 2.771], [10.54, 7.11, 2.269], [9.767, 3.475, 6.368], [0.803, 7.877, 10.593], [2.086, 0.461, 0.278], [0.006, 0.08, 4.522], [9.612, 3.121, 3.452], [1.49, 1.546, 2.7]], "O": [[4.913, 6.542, 5.669], [9.172, 8.415, 8.529], [7.416, 2.564, 5.233], [1.268, 1.802, 6.565], [1.531, 5.326, 9.844], [5.522, 6.579, 3.129], [5.046, 8.387, 8.388], [8.664, 0.553, 6.382], [4.42, 0.818, 9.501], [2.468, 6.934, 1.784], [2.614, 9.871, 8.597], [2.281, 2.914, 9.055], [6.9, 10.01, 9.901], [5.335, 4.227, 4.748], [3.838, 2.387, 0.99], [10.497, 1.997, 0.065], [1.247, 3.469, 4.642], [4.722, 9.403, 4.338], [8.132, 6.512, 2.367], [3.465, 6.839, 9.795], [6.197, 0.234, 6.87], [1.03, 9.863, 6.674], [6.068, 3.844, 10.464], [3.241, 8.606, 6.345], [10.519, 10.531, 1.597], [7.218, 7.194, 7.041], [8.088, 4.989, 5.013], [4.04, 5.018, 1.351], [2.844, 0.441, 5.086], [3.953, 9.198, 0.008], [8.897, 9.055, 2.905]], "Si": [[9.17, 10.115, 5.226], [3.236, 10.492, 9.944], [4.719, 5.735, 4.259], [7.0, 0.85, 5.543], [10.015, 8.699, 9.941], [8.794, 7.589, 7.175], [6.762, 3.407, 9.014], [0.744, 6.236, 6.834], [0.35, 0.482, 0.176], [8.837, 3.54, 4.955], [4.707, 7.927, 9.847], [1.181, 7.972, 1.696], [1.174, 4.026, 8.809], [0.766, 3.331, 6.157], [9.032, 7.77, 1.902], [4.221, 0.263, 4.086], [0.75, 3.09, 3.135], [0.746, 10.632, 2.94], [8.334, 2.77, 2.214], [7.063, 8.796, 0.272], [2.741, 5.305, 2.303], [9.228, 2.879, 10.221], [9.288, 4.538, 7.753], [1.851, 6.95, 9.567], [2.099, 8.893, 7.417], [6.057, 2.892, 4.119], [7.82, 10.356, 2.68], [2.867, 1.267, 1.638], [1.28, 0.413, 5.668]], "Y": [[3.893, 3.902, 10.184], [4.332, 1.561, 7.426], [6.435, 5.35, 1.45], [4.681, 8.637, 2.169], [10.46, 5.269, 0.864], [2.462, 7.679, 4.478], [8.354, 0.144, 8.537], [6.358, 5.128, 6.649], [5.524, 8.576, 6.369], [9.477, 6.723, 4.451], [6.036, 1.12, 0.71]]}}, "structure_relaxed_by_dft": {"cubic_cell_side_angstrom": 10.688, "positions_angstrom": {"N": [[10.168, 3.899, 9.112], [8.73, 8.214, 0.325], [10.293, 10.307, 9.632], [6.605, 9.585, 1.739], [1.352, 4.603, 7.194], [3.116, 5.562, 3.894], [5.938, 7.46, 0.202], [7.676, 10.524, 4.371], [1.464, 7.385, 7.972], [7.708, 4.571, 8.251], [0.794, 6.715, 5.267], [5.371, 1.423, 4.738], [8.037, 1.118, 1.876], [1.327, 4.314, 2.051], [7.847, 2.106, 9.471], [9.101, 8.539, 5.82], [6.738, 3.309, 2.677], [5.354, 3.299, 7.984], [4.067, 0.323, 2.409], [8.76, 3.792, 0.887], [9.731, 6.137, 7.246], [1.718, 9.203, 2.763], [10.546, 7.105, 2.284], [9.769, 3.478, 6.359], [0.808, 7.873, 10.593], [2.089, 0.461, 0.277], [0.004, 0.088, 4.513], [9.607, 3.112, 3.45], [1.489, 1.555, 2.699]], "O": [[4.903, 6.542, 5.653], [9.139, 8.4, 8.54], [7.406, 2.568, 5.238], [1.292, 1.809, 6.555], [1.52, 5.324, 9.842], [5.516, 6.565, 3.122], [5.031, 8.375, 8.375], [8.656, 0.572, 6.377], [4.427, 0.82, 9.493], [2.474, 6.937, 1.794], [2.618, 9.875, 8.578], [2.279, 2.909, 9.047], [6.894, 9.99, 9.898], [5.316, 4.219, 4.737], [3.842, 2.391, 0.993], [10.488, 1.997, 0.066], [1.252, 3.481, 4.632], [4.733, 9.394, 4.334], [8.139, 6.484, 2.355], [3.463, 6.826, 9.799], [6.195, 0.225, 6.877], [1.024, 9.869, 6.669], [6.064, 3.836, 10.448], [3.233, 8.602, 6.33], [10.51, 10.523, 1.582], [7.199, 7.179, 7.035], [8.078, 4.984, 5.015], [4.037, 5.014, 1.345], [2.848, 0.439, 5.074], [3.961, 9.192, 0.009], [8.892, 9.04, 2.922]], "Si": [[9.163, 10.111, 5.222], [3.238, 10.483, 9.932], [4.702, 5.724, 4.25], [6.999, 0.852, 5.549], [10.006, 8.694, 9.937], [8.77, 7.583, 7.18], [6.757, 3.394, 8.997], [0.741, 6.24, 6.835], [0.357, 0.482, 0.158], [8.834, 3.537, 4.951], [4.709, 7.914, 9.838], [1.186, 7.976, 1.699], [1.168, 4.021, 8.803], [0.778, 3.34, 6.15], [9.037, 7.758, 1.915], [4.226, 0.262, 4.081], [0.748, 3.096, 3.126], [0.746, 10.63, 2.927], [8.327, 2.76, 2.214], [7.061, 8.775, 0.278], [2.734, 5.302, 2.293], [9.214, 2.868, 10.208], [9.275, 4.535, 7.739], [1.85, 6.946, 9.566], [2.091, 8.89, 7.407], [6.046, 2.886, 4.118], [7.81, 10.342, 2.679], [2.867, 1.273, 1.64], [1.282, 0.42, 5.653]], "Y": [[3.886, 3.893, 10.174], [4.298, 1.557, 7.417], [6.434, 5.337, 1.442], [4.668, 8.615, 2.176], [10.428, 5.277, 0.853], [2.461, 7.67, 4.468], [8.332, 0.125, 8.52], [6.329, 5.117, 6.642], [5.52, 8.572, 6.358], [9.458, 6.721, 4.464], [6.023, 1.107, 0.704]]}}, "run_times": ["melt and quench on the learned potential PET-MAD-S 1.6 (with VASP's single points, to correct its pressure), 6 runs (98 to 100 atoms): 6,427 to 7,202 s each on 4 vCPUs (AMD EPYC).", "r²SCAN+rVV10 relaxation in VASP, 6 runs (98 to 100 atoms): 234 to 618 s each on 16 vCPUs (AMD EPYC, Intel Xeon).", "r²SCAN response to a field in VASP, 4 runs (98 to 100 atoms): 892 to 2,011 s each on 16 vCPUs (AMD EPYC).", "r²SCAN+rVV10 force constants in VASP, 4 runs (98 to 100 atoms): 367 to 812 s each on 16 vCPUs (AMD EPYC, Intel Xeon).", "r²SCAN+rVV10 elastic constants in VASP, 6 runs (98 to 100 atoms): 617 to 1,165 s each on 16 vCPUs (AMD EPYC, Intel Xeon).", "HSE06 levels in VASP, 4 runs (98 to 100 atoms): 120 to 214 s each on 16 vCPUs (AMD EPYC, Intel Xeon).", "r²SCAN optical spectrum in VASP, 4 runs (98 to 100 atoms): 397 to 592 s each on 16 vCPUs (AMD EPYC)."]}